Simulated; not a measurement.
{"formula": "CuPd2PtO6", "space_group": "Cmmm", "property": "relaxed structure and formation energy", "method": {"name": "r²SCAN+U (U = 3 eV on Cu)", "program": "dft", "known_error": "On oxides, oxysalts and halides of mono- and divalent Cu in our tests, each left out of the fit of its elements' energies, it missed measured formation enthalpies by 0.02 eV per atom on average. Its competing phases and elements may have used any of our builds. Put on one zero, their energies agreed within 0.13 meV per atom in nine of ten, but about one magnetic run in fifty ended in another state."}, "notes": ["A learned potential took the relaxation's first steps, and DFT finished it. No distortion of lower symmetry was looked for, except any that an order of spins or orbitals brings, so the crystal may be unstable against one.", "The values with spin–orbit coupling rest on a further run, with no atom moved and the spins started along c. All the others leave it out.", "The hull is built from a list of measured and predicted phases of these elements, in the same method. Most of those were relaxed by a learned potential and then loosely by DFT, which in a few left the potential's cell as it was.", "The energies of the metals with a U, and of O₂, F₂ and Cl₂, each have a shift that is fitted to measured formation enthalpies.", "The states at the Fermi level are averaged over about 0.1 eV.", "A label such as O1 counts that element's sites, in the structure's order.", "Our list of phases has no other structure of this formula, so none was compared.", "r²SCAN+U can choose the wrong magnetic order, or give one to a crystal that really has none."], "caution": "Some of these results are doubtful; see the notes after them.", "structure": {"cell": {"a": 7.21, "b": 9.933, "c": 3.08}, "sites": [["Cu", "2a", 0, 0, 0], ["Pd", "4f", 0.25, 0.25, 0.5], ["Pt", "2b", 0.5, 0, 0], ["O", "4j", 0, 0.1449, 0.5], ["O", "8p", 0.2037, 0.3727, 0]], "relaxed_in": "r²SCAN+U (U = 3 eV on Cu)", "before_relaxation": {"source": "a calculated one from the Open Quantum Materials Database", "space_group": "Cmmm", "cell": {"a": 7.199, "b": 9.999, "c": 3.099}, "sites": [["Cu", "2a", 0, 0, 0], ["Pd", "4f", 0.25, 0.25, 0.5], ["Pt", "2b", 0.5, 0, 0], ["O", "4j", 0, 0.1429, 0.5], ["O", "8p", 0.2057, 0.3738, 0]]}}, "values": {"formation_energy_eV_per_atom": -0.673, "energy_above_hull_meV_per_atom": 31, "band_gap_eV": 0.0, "states_at_fermi_level_per_eV_per_atom": 0.15, "unenhanced_sommerfeld_coefficient_mJ_per_K2_per_mol_of_atoms": 0.35, "density_g_per_cm3": 8.54, "volume_Å3_per_atom": 11.03, "magnetic_order": "ferromagnetic", "kind_of_order_is_decided_in_this_method": false, "net_moment_μB_per_formula_unit": 0.88, "formation_energy_with_spin_orbit_eV_per_atom": -0.678, "band_gap_with_spin_orbit_eV": 0.0, "states_at_fermi_level_with_spin_orbit_per_eV_per_atom": 0.15, "dimensions_of_bonding": 3, "is_polar": false, "nearest_neighbours_Å": {"Pt–O": 1.94, "Pd–O": 1.99, "Cu–O": 2.11}, "neighbours": {"Cu": "8 O (4 at 2.11 and 4 at 2.48 Å) [distorted CuO₈ cube]", "Pd": "6 O (4 at 1.99 and 2 at 2.08 Å) [PdO₆ octahedron, angles 79 to 101°]", "Pt": "4 O at 1.94 Å [PtO₄ square, angles 81 to 99°]", "O1": "2 Pd at 2.08 Å and 2 Cu at 2.11 Å", "O2": "1 Pt at 1.94 Å, 2 Pd at 1.99 Å and 1 Cu at 2.48 Å"}, "shortest_distances_of_other_pairs_Å": {"Cu–Cu": 3.08, "Pd–Pd": 3.08, "Pt–Pt": 3.08, "Cu–Pd": 3.43, "Pd–Pt": 3.43, "Cu–Pt": 3.6}, "lowest_mixture_of_other_formulas": [{"formula": "CuPd3O6", "space_group": "Cmmm", "share_of_atoms": 0.5, "formation_energy_eV_per_atom": -0.661, "structure_is_from": "OQMD"}, {"formula": "CuPdPt2O6", "space_group": "Cmmm", "share_of_atoms": 0.5, "formation_energy_eV_per_atom": -0.748, "structure_is_from": "OQMD"}], "energy_above_that_mixture_meV_per_atom": 31}, "notes_on_the_results": {"notes": ["Through its 8 O, Cu shares edges with 2 Cu, 8 Pd and 2 Pt. Through its 6 O, Pd shares edges with 4 Cu and 2 Pd, and corners with 2 Pd (Pd–O–Pd 120°) and 4 Pt. Through its 4 O, Pt shares edges with 2 Cu, and corners with 8 Pd.", "The formation energy is relative to Cu's fitted energy, fcc Pd (ferromagnetic in r²SCAN, unlike the real metal; the moments lower that metal by about 10 meV per Pd atom), fcc Pt and O₂'s fitted energy.", "The magnetic order is undecided, since the lowest states are too close to rank with confidence.", "Occupations of the d shells' natural orbitals, out of 1 for each spin, with U = 3 eV on Cu: Cu, majority 1.00 × 2, 0.99 × 3 and minority 1.00 × 2, 0.99, 0.98, 0.38.", "The electrons with a U may settle in several states, and this is the lowest that a search found in this cell.", "It has no gap, as the valence and conduction bands overlap, by at least 0.38 eV.", "With spin–orbit coupling it has no gap, as the valence and conduction bands, of both spins together, overlap by at least 0.33 eV. Without it there is none, as they overlap by at least 0.38 eV. The two overlaps come from different k-points, so a change in them needn't all be the coupling's.", "The crystal comes out as a metal with its U, which suits insulators: a U favours moments, and an order of charges or orbitals that would open a gap can be missed."]}, "run_times": {"relaxation_and_ground_state": ["The learned potential PET-MAD, first guess at the structure, which DFT may not use (10 atoms): 18 s on 4 vCPUs (AMD EPYC).", "r²SCAN+U single point, 12 runs (10 atoms): from 7 s (54 k-points, spin-polarised, light settings) to 22 s (288 k-points, spin-polarised, light settings) on 4 vCPUs (AMD EPYC), summing to 3.1 min.", "r²SCAN+U single point, 13 runs (spin-polarised): from 9 s (20 atoms, 144 k-points, light settings) to 1.8 min (40 atoms, 192 k-points) on 16 vCPUs (AMD EPYC), summing to 6.0 min.", "r²SCAN+U search for the lowest filling of the orbitals, 2 runs (10 atoms, 45 k-points, spin-polarised, light settings): 12 to 20 s each on 4 vCPUs (AMD EPYC).", "r²SCAN+U relaxation, 3 runs (spin-polarised): from 19 s (10 atoms, 360 k-points, 5 steps) to 90 s (40 atoms, 192 k-points, 5 steps) on 16 vCPUs (AMD EPYC), summing to 2.5 min.", "r²SCAN+U single point with band energies, 4 runs (10 atoms, 768 k-points, spin-polarised): from 13 s (bands at 19 k-points) to 28 s (bands at 517 k-points) on 16 vCPUs (AMD EPYC), summing to 89 s.", "r²SCAN+U single point with density of states (10 atoms, 150 k-points, 1,200-point k-mesh for the density of states, spin-polarised): 21 s on 16 vCPUs (AMD EPYC).", "r²SCAN+U+SOC single point with density of states (10 atoms, 150 k-points, 1,200-point k-mesh for the density of states): 29 s on 16 vCPUs (AMD EPYC).", "r²SCAN+U+SOC single point with band energies (10 atoms, 150 k-points, bands at 21 k-points): 16 s on 16 vCPUs (AMD EPYC).", "Together these used 3.2 vCPU-hours."]}}